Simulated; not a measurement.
{"formula": "Li2Pb3US6", "space_group": "C2/m", "property": "Bader charges", "method": {"name": "r²SCAN, with Bader's analysis of the density", "program": "our DFT code", "known_error": "In our tests on over 100 crystals, our DFT code's and VASP's mean charges of an element differed by 0.01 e in the median, and by about 0.3 e at most, in perchlorates, where our DFT code's match a calculation with all the electrons."}, "notes": ["Sites are numbered by element in the order of the structure's list, and are given only where an element's atoms differ by 0.05 e or more.", "A Bader charge is not an oxidation state: in a salt it's usually smaller, and in an alloy it also counts how the atoms share the space.", "Our own script averages the atoms' charges, and gives any maximum of the density on a bond between two like atoms of a non-metal or metalloid to those atoms.", "The values leave out spin–orbit coupling.", "The remaining notes are on the crystal's structure and ground state.", "A partly filled 5f shell has several states in r²SCAN, and a calculation can end in one that is up to 0.1 eV per atom above the lowest, with another gap and another ranking of the magnetic orders.", "The ground state's moments on uranium are the spins alone, without the orbital moments that spin–orbit coupling brings. The real moments on uranium, and their order, may be quite different, or they may vanish.", "r²SCAN puts the filled 5f levels of uranium too high and the empty ones too low, so the real gap may be much wider than r²SCAN's.", "With spin–orbit coupling a gap in r²SCAN is usually too narrow, so it needn't be nearer the real one than the gap without.", "r²SCAN can choose the wrong magnetic order, or give one to a crystal that really has none."], "caution": "The crystal's structure or ground state is in some doubt; see the notes after the results.", "structure": {"cell": {"a": 6.949, "b": 12.107, "c": 7.152, "beta": 107.91}, "sites": [["Li", "4g", 0, 0.1816, 0], ["Pb", "2c", 0, 0, 0.5], ["Pb", "4h", 0, 0.3331, 0.5], ["U", "2b", 0, 0.5, 0], ["S", "4i", 0.264, 0, 0.2453], ["S", "8j", 0.2378, 0.3404, 0.2189]], "relaxed_in": "r²SCAN", "starting_structure": "a calculated one from the Alexandria database"}, "values": {"mean_charges_e": {"Li": 0.92, "Pb": 1.06, "U": 2.1, "S": -1.19}, "charges_of_unlike_sites_e": {"S1": -1.15, "S2": -1.21}, "mean_basin_volumes_Å3": {"Li": 4.3, "Pb": 24.1, "U": 19.7, "S": 31.0}}, "ground_state": {"method": "r²SCAN", "program": "our DFT code", "energy_above_hull_meV_per_atom": 27, "magnetic_order": "antiferromagnetic", "kind_of_order_is_decided_in_this_method": false}, "notes_on_the_results": {"notes": ["The remaining notes are on the crystal's structure and ground state.", "The magnetic order is undecided, since the lowest states are too close to rank with confidence.", "The gap depends on the order: in r²SCAN and on the same k-points, another state, with a net moment of 2.0 μB per formula unit, has a gap that is 0.23 eV narrower."]}, "run_times": {"this_property": ["Our DFT code, r²SCAN single point with Bader charges (24 atoms, 80 k-points, spin-polarised): 37 s on 16 vCPUs (AMD EPYC)."]}}